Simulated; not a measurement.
{"formula": "AgFeO2", "space_group": "R-3m", "property": "surface energy and band edges", "of": {"face": "(0 1 -1 5)", "termination": "half a plane of Ag, with O at 0.94 Å beneath it as cut"}, "method": {"name": "r²SCAN+U (U = 2.5 eV on Fe) on a slab, with HSE06 for the band edges that are marked so", "program": "dft", "known_error": "Magnets with a gap are untested, and on ten faces of other crystals ionisation energies were on average 0.8 eV too low in r²SCAN and 0.4 eV off in HSE06, and up to 1.7 and 1.1 too low. No slab in those tests had a U."}, "notes": ["The slab was started in the crystal's magnetic order, and no other was tried at the face.", "The band edges are the crystal's own, and leave out the face's states in the gap.", "The moments are sizes, for each element's outermost atoms, however deep those lie. Each is within a sphere whose radius is about 0.4 of its atom's shortest bond, so a change in that bond at the face changes the value by that alone.", "The cut leaves half of one plane on each side, and a face that ends in a whole plane can have very different values.", "The cut breaks 8.6 Fe–O (2.03 Å) and 4.3 Ag–O (2.08 Å) bonds per nm², besides 13.0 Ag–Ag (3.04 to 3.05 Å) contacts, for the two new faces together.", "With a U, the d or f electrons at a face may have several states, and no other was sought.", "The slab is bare and stoichiometric. A learned potential (PET-OMat) chose its cut and starting positions, from which r²SCAN+U relaxed it, with its middle held. A reconstruction may have been missed.", "The remaining notes are on the crystal's structure and ground state.", "In our tests on oxides, the gap in r²SCAN with a U missed measured ones by 0.5 eV on average, and was about as often too wide as too narrow.", "r²SCAN+U can choose the wrong magnetic order, or give one to a crystal that really has none."], "caution": "The crystal's structure or ground state is in some doubt; see the notes after the results.", "structure": {"cell": {"a": 3.043, "c": 18.672}, "sites": [["Ag", "3a", 0, 0, 0], ["Fe", "3b", 0, 0, 0.5], ["O", "6c", 0, 0, 0.1118]], "relaxed_in": "r²SCAN+U (U = 2.5 eV on Fe)", "starting_structure": "a measured one from the Crystallography Open Database", "slab": {"atoms": 96, "thickness_A": 25.9, "surface_cell": {"a": 6.07, "b": 7.77, "gamma": 101.3}}}, "values": {"surface_energy_J_per_m2": 1.11, "ionisation_energy_eV": 5.01, "electron_affinity_eV": 3.44, "ionisation_energy_hse06_eV": 5.48, "electron_affinity_hse06_eV": 3.09, "gap_at_face_eV": 1.24, "filled_surface_states_above_valence_top_eV": 0.34, "tensile_surface_stress_averaged_over_directions_N_per_m": 0.7, "outer_atoms_move_out_from_slab_middle_A": {"Ag": -0.44}, "moment_within_spheres_of_topmost_atoms_μB": {"Fe": 3.9}, "their_moment_within_spheres_in_the_crystal_μB": {"Fe": 4.01}}, "ground_state": {"method": "r²SCAN+U", "program": "dft", "energy_above_hull_meV_per_atom": 0, "magnetic_order": "antiferromagnetic"}, "notes_on_the_results": {"notes": ["The remaining notes are on the crystal's structure and ground state.", "In its magnetic order, a distortion strains the crystal by up to 0.2%, which is averaged out in the structure that is given."]}, "run_times": {"this_property": ["The learned potential PET-OMat, first guess at the structure, which DFT may not use (16 atoms): 10 s on 4 vCPUs (Intel Xeon).", "The learned potential PET-OMat, screening and relaxations of candidate slabs, 5 runs: from 11 s (at most 96 atoms) to 2.4 min (at most 96 atoms, 9 faces) on 16 vCPUs, summing to 6.3 min.", "r²SCAN+U relaxation in a fixed cell (80 atoms, 4 k-points, spin-polarised, cell with vacuum, 5 steps): 69 s on 16 vCPUs (AMD EPYC).", "r²SCAN+U single point (80 atoms, 9 k-points, spin-polarised, cell with vacuum): 5 s on one H100 GPU.", "r²SCAN+U single point (16 atoms, 90 k-points, spin-polarised): 32 s on 4 vCPUs (Intel Xeon 6975P-C).", "r²SCAN+U relaxation in a fixed cell, 5 runs (spin-polarised, cell with vacuum): from 85 s (112 atoms, 4 k-points, 2 steps) to 4.2 min (176 atoms, 4 k-points, 4 steps) on 16 vCPUs (AMD EPYC), summing to 11 min.", "r²SCAN+U single point, 13 runs (spin-polarised): from 16 s (16 atoms, 64 k-points) to 5.6 min (48 atoms, 126 k-points, cell with vacuum) on 16 vCPUs, summing to 20 min.", "r²SCAN+U single point (16 atoms, 63 k-points, spin-polarised): 31 s on 4 vCPUs (AMD EPYC).", "r²SCAN+U single point with band energies, 3 runs (spin-polarised, cell with vacuum): from 5.8 min (96 atoms, 12 k-points, bands at 20 k-points) to 8.8 min (176 atoms, 4 k-points, bands at 14 k-points) on 16 vCPUs (AMD EPYC), summing to 21 min.", "r²SCAN+U single point with band energies (16 atoms, 48 k-points, bands at 1 k-point, spin-polarised): 17 s on 4 vCPUs (AMD EPYC).", "HSE06 single point with band energies (16 atoms, 48 k-points, bands at 8 k-points, spin-polarised): 58 s on 16 vCPUs (AMD EPYC).", "HSE06 single point, 3 runs (spin-polarised, cell with vacuum): from 3.0 min (64 atoms, 4 k-points) to 6.9 min (112 atoms, 2 k-points) on 16 vCPUs (AMD EPYC), summing to 15 min.", "Together these used 20 vCPU-hours and 5 s of an H100.", "These runs were for 4 cuts of its faces together."]}}